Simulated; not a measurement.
{"defect": "interstitial O", "stack": "amorphous ZrO₂ between TiN(001) electrodes with 5.2 more O per nm²", "series": ["Interstitial O, in a stack of amorphous ZrO₂ between TiN(001) electrodes with 5.2 more O per nm², by its depth", "Interstitial O inside the electrode, for amorphous ZrO₂ between electrodes, by the electrode"], "model": "The clean cell has 298 atoms and an area of 116 Å², with sides of 10.8 and 10.8 Å. It repeats the electrode and the oxide with no vacuum, so it's a shorted capacitor with two interfaces, whose outer planes of metal are 19.7 Å apart. The electrode is 5 atomic planes of rock-salt TiN(001). It has r²SCAN's lattice. The oxide has 6 O atoms beyond its formula for each interface. So thin a glass lies partly in layers along the electrodes. The learned potential PET-MAD melted the oxide and cooled it over 19 ps to its bulk's density, with springs that kept the electrode whole and the layers from mixing. r²SCAN took the lowest of 3 such stacks, tried 28 local disturbances on it (none of the last round lowered it by over 0.06 eV), and relaxed its atoms and period. It is one model, and a real interface has many structures. A barrier comes from a straight line through the oxide's inner potentials, extended towards the metal, though in a glass they can bend. ", "method": "Plane-wave PAW DFT in our DFT code, with waves that fade out about a cutoff of 510 eV and end at 561, a shifted 2×2×1 k-mesh and 0.2 eV of Gaussian smearing, extrapolated to none. The meta-GGA r²SCAN relaxed all the atoms. The screened hybrid HSE06, the meta-GGA LAK and the GGA PBEsol are single points on its structures. Each functional's last run had a search for lower electronic states, and a free spin unless a note says otherwise. A hybrid gives the oxide the widest gap of these, and is the least suited to the metal. The learned potential PET-MAD tried it in 14 voids of this region, and relaxed 30 more starts around the best. r²SCAN relaxed 5 of the resulting forms. Before r²SCAN's lowest form was chosen, another learned potential relaxed 64 distortions of the best so far, and r²SCAN relaxed 3 of the new forms that it gave. The lattice is the clean stack's. Every formation energy includes r²SCAN's step to a 4×4×1 mesh, which is +0.12 eV. The oxide's band edges are its bulk's in the same functional, lined up by the potential at its inner atoms. A glass's lie in the tails of its bands. The cell is neutral, so any charge on the defect comes from the electrodes, whose Fermi level sets it. Every value is for this cell's 8.6 × 10¹³ defects per cm², with no correction to a lone defect. Inside the oxide that density favours smaller charges, lowers a positive defect's levels and raises a negative one's. No value has vibrations or temperature.", "known_errors": "Against 10 measured barriers for electrons, in stacks with stoichiometric interfaces, HSE06 was 1.34 eV off on average (42% of their size), mostly too low. That failed our check, as it did no better between like cases than predicting no change. Against 8 measured barriers for electrons, in stacks with oxidised interfaces, HSE06 was 0.80 eV off on average (25% of their size), mostly too low. That failed our check, as it did no better between like cases than predicting no change. A defect's shift of the barrier had the measured sign in 9 of 9 cases in HSE06, as a median over sites, though 7 of those medians were under 0.1 eV. No formation energy or size of a shift was checked. Where this model's barriers differ from a real gate's, a defect inside the oxide can take another charge there, and its energy differs by about its charge times that. In r²SCAN, doubling the cell's area (at one k-point) lowered the formation energies of charged defects inside the oxide by 0.07 to 0.21 eV in HfO₂ (four cases, averaging 3.5% of their mean size) and by 0.4 to 0.5 eV in SiO₂ (three, 23%). It moved two in amorphous Al₂O₃ by −0.1 and +0.7 eV, the second of which had rebuilt the small cell's glass, and two at an interface by up to 0.06 eV. A harder search, from other random starts, agreed within 0.02 eV in 22 of 23 sampled cases, and lowered one O vacancy in a glass by 1.4 eV (23%). Both used only PET-MAD. Further starts from another learned potential lowered 5 of 50 cases by over 0.1 eV, by a median of 0.4 eV (19%) and up to 4.8, and the method says whether this case had those. No search annealed, so a lower form can still be missed, above all in a glass.", "notes": ["In r²SCAN the bonding also changed over 5 Å from the defect (Zr150–O252 and Zr162–O198), which is particular to this model, and the bands' shifts include that dipole. Atoms there moved by up to 0.8 Å, so in another cell the energy could differ by half an eV or more.", "The barrier's shift is this form's, and not the defect's in general. In r²SCAN another form, in which no atom has left its site, is 1.73 eV higher, and at this cell's density shifts it by +0.01 eV instead of −0.09."], "conventions": "A formation energy exchanges atoms with O₂ molecules. Edges and peaks count from the Fermi level, and the near atoms' places from the defect, with z rising through the oxide from interface 1 to 2. The barrier runs from the Fermi level to the oxide's conduction edge. The bands' shift fades towards a far electrode because the two are shorted. The barrier's shift follows that of the bands back to the nearer interface, and a positive one raises the electrode's effective work function.", "formation_energy_eV": {"HSE06": -0.17, "LAK": 0.04, "r²SCAN": -0.2, "PBEsol": -0.42}, "electron_barrier_of_the_clean_interface_eV": {"HSE06": 2.13, "LAK": 1.77, "r²SCAN": 1.78, "PBEsol": 1.55}, "shift_of_that_barrier_eV": {"HSE06": -0.12, "LAK": -0.09, "r²SCAN": -0.09, "PBEsol": -0.08}, "agreement_of_the_functionals": {"formation_energy": "within 0.05 eV of zero in some, with a spread of 0.46 eV, or 222% of its mean size", "shift_of_the_barrier": "the same sign in all, with a spread of 0.04 eV, or 42% of its mean size"}, "relaxed_structure": {"r²SCAN": {"bonds_angstrom": {"O299": {"Ti57": 2.1, "Ti97": 2.15, "Ti87": 2.19, "Ti81": 2.21, "Ti86": 2.22}}, "new_bonds_between_host_atoms_angstrom": {"N79–N107": 1.41, "N79–Ti110": 2.12, "N79–Ti117": 2.26, "N107–Zr150": 2.26}, "broken_bonds_angstrom": {"Ti57–N79": 4.52, "N79–Ti81": 3.42, "N79–Ti86": 3.46, "N79–Ti97": 4.38, "Ti87–N107": 3.2, "Zr150–O209": 2.85, "Zr150–O252": 3.16, "Zr162–O198": 3.2}, "largest_move_of_a_host_atom_angstrom": {"within 5 Å": 2.61, "beyond": 0.83}, "near_atoms_angstrom": {"O299": [0.0, 0.0, 0.0], "Ti57": [0.01, -0.01, -2.1], "Ti97": [2.11, 0.38, 0.06], "Ti87": [-2.15, -0.4, 0.02], "Ti81": [-0.45, 2.16, 0.04], "Ti86": [0.41, -2.18, 0.11], "N79": [-1.73, -0.28, 2.06], "Ti109": [0.1, 0.12, 2.82], "N63": [2.06, 0.41, -2.04], "N55": [-2.07, -0.43, -2.04], "N53": [-0.42, 2.06, -2.06], "N54": [0.41, -2.08, -2.04], "N115": [2.01, 0.39, 2.16], "N92": [2.46, -1.68, 0.09], "N80": [-2.49, 1.65, 0.06], "N103": [1.66, 2.48, 0.1], "N105": [-0.37, 2.17, 2.03]}}}, "other_minima_without_the_electronic_search": {"r²SCAN": [{"eV_higher": 0.44, "bonded_to": "five Ti"}, {"eV_higher": 0.47, "bonded_to": "five Ti"}, {"eV_higher": 1.72, "bonded_to": "five Ti"}, {"eV_higher": 1.8, "bonded_to": "four Ti"}, {"eV_higher": 1.84, "bonded_to": "four Ti"}, {"eV_higher": 1.89, "bonded_to": "four Ti"}]}, "electrons": {"HSE06": {"oxide_edges_nearest_the_defect_in_the_clean_stack_eV": {"valence": -2.93, "conduction": 2.13}, "bader_charges": {"O299": -1.44, "Ti57": 1.87, "Ti97": 1.96, "Ti87": 1.97, "Ti81": 1.97, "Ti86": 1.99}, "their_changes_from_the_clean_stack": {"Ti57": 0.03, "Ti97": 0.01, "Ti87": -0.01, "Ti81": 0.0, "Ti86": 0.03}, "spin_on_the_near_atoms_muB": 0.0, "shift_of_the_oxide's_bands_eV_by_distance_from_that_interface": {"4 Å": 0.0, "7 Å": -0.09, "10 Å": -0.08, "13 Å": -0.05, "15 Å": -0.03}}, "LAK": {"oxide_edges_nearest_the_defect_in_the_clean_stack_eV": {"valence": -2.32, "conduction": 1.77}, "bader_charges": {"O299": -1.43, "Ti57": 1.9, "Ti97": 1.97, "Ti87": 1.98, "Ti81": 1.99, "Ti86": 2.0}, "their_changes_from_the_clean_stack": {"Ti57": 0.02, "Ti97": 0.0, "Ti87": -0.01, "Ti81": 0.0, "Ti86": 0.02}, "spin_on_the_near_atoms_muB": 0.0, "shift_of_the_oxide's_bands_eV_by_distance_from_that_interface": {"4 Å": 0.02, "7 Å": -0.07, "10 Å": -0.06, "13 Å": -0.04, "15 Å": -0.02}}, "r²SCAN": {"oxide_edges_nearest_the_defect_in_the_clean_stack_eV": {"valence": -2.21, "conduction": 1.78}, "bader_charges": {"O299": -1.41, "Ti57": 1.83, "Ti97": 1.91, "Ti87": 1.91, "Ti81": 1.92, "Ti86": 1.94}, "their_changes_from_the_clean_stack": {"Ti57": 0.03, "Ti97": 0.01, "Ti87": -0.01, "Ti81": 0.0, "Ti86": 0.02}, "spin_on_the_near_atoms_muB": 0.0, "shift_of_the_oxide's_bands_eV_by_distance_from_that_interface": {"4 Å": 0.02, "7 Å": -0.07, "10 Å": -0.06, "13 Å": -0.04, "15 Å": -0.02}}, "PBEsol": {"oxide_edges_nearest_the_defect_in_the_clean_stack_eV": {"valence": -1.93, "conduction": 1.55}, "bader_charges": {"O299": -1.35, "Ti57": 1.74, "Ti97": 1.81, "Ti87": 1.81, "Ti81": 1.82, "Ti86": 1.83}, "their_changes_from_the_clean_stack": {"Ti57": 0.03, "Ti97": 0.01, "Ti87": 0.0, "Ti81": 0.01, "Ti86": 0.02}, "spin_on_the_near_atoms_muB": 0.0, "shift_of_the_oxide's_bands_eV_by_distance_from_that_interface": {"4 Å": 0.01, "7 Å": -0.06, "10 Å": -0.06, "13 Å": -0.04, "15 Å": -0.02}}}, "in_a_second_code": {"about": "r²SCAN single points in VASP at 600 eV, on the same structures and 2×2×1 mesh, with and without spin, and with its own molecules' energies and our DFT code's step to the denser mesh.", "formation_energy_eV": -0.21, "shift_of_the_barrier_eV": -0.09}, "run_times": ["survey of an interstitial's places with the learned potential PET-MAD (299 atoms): 189 s on 16 vCPUs (AMD EPYC).", "search of the defect's forms with the learned potential PET-MAD (299 atoms): 305 s on 16 vCPUs (Intel Xeon).", "relaxation with r²SCAN in our DFT code, 10 runs (298 to 299 atoms): 122 to 925 s each on 16 vCPUs (AMD EPYC, Intel Xeon).", "single point with r²SCAN in our DFT code, 4 runs (298 to 299 atoms): 236 to 1,132 s each on 32 vCPUs (AMD EPYC, Intel Xeon).", "relaxations with a learned potential, and not DFT (299 atoms): 14 s on one shared H100.", "single point with HSE06 in our DFT code, 2 runs (298 to 299 atoms): 178 to 196 s each on one H200.", "single point with LAK in our DFT code, 2 runs (298 to 299 atoms): 547 to 742 s each on 32 vCPUs (AMD EPYC).", "single point with PBEsol in our DFT code, 2 runs (298 to 299 atoms): 448 to 1,235 s each on 32 vCPUs (AMD EPYC, Intel Xeon)."]}